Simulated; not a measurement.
{"formula": "MnGaAlSe4", "space_group": "I-4", "property": "Bader charges", "method": {"name": "r²SCAN+rVV10, with Bader's analysis of the density", "program": "our DFT code", "known_error": "In our tests on over 100 crystals, our DFT code's and VASP's mean charges of an element differed by 0.01 e in the median, and by about 0.3 e at most, in perchlorates, where our DFT code's match a calculation with all the electrons."}, "notes": ["A Bader charge is not an oxidation state: in a salt it's usually smaller, and in an alloy it also counts how the atoms share the space.", "Our own script averages the atoms' charges, and gives any maximum of the density on a bond between two like atoms of a non-metal or metalloid to those atoms.", "The remaining notes are on the crystal's structure and ground state.", "Without a U, the gap in r²SCAN+rVV10 of a compound with moments on an open d shell can be several times too narrow.", "r²SCAN+rVV10 can choose the wrong magnetic order, or give one to a crystal that really has none."], "structure": {"cell": {"a": 5.662, "c": 10.784}, "sites": [["Mn", "2a", 0, 0, 0], ["Ga", "2c", 0, 0.5, 0.25], ["Al", "2b", 0, 0, 0.5], ["Se", "8g", 0.2323, 0.2468, 0.6332]], "relaxed_in": "r²SCAN+rVV10", "starting_structure": "a calculated one from the Open Quantum Materials Database"}, "values": {"mean_charges_e": {"Mn": 1.13, "Ga": 1.08, "Al": 2.22, "Se": -1.11}, "mean_basin_volumes_Å3": {"Mn": 15.2, "Ga": 14.4, "Al": 6.3, "Se": 34.2}}, "ground_state": {"method": "r²SCAN+rVV10", "program": "our DFT code", "energy_above_hull_meV_per_atom": 1, "magnetic_order": "antiferromagnetic"}, "run_times": {"this_property": ["Our DFT code, r²SCAN+rVV10 single point with Bader charges (14 atoms, 128 k-points, spin-polarised): 86 s on 16 vCPUs (AMD EPYC)."]}}